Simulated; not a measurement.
{"formula": "CrTe2", "space_group": "P-3m1", "property": "relaxed structure and ground state", "method": {"name": "B3LYP", "program": "dft", "in_general": "The crystal is relaxed with density functional theory in a plane-wave PAW code, using B3LYP, a hybrid functional that was fitted to molecules, with a fifth of exact exchange, with spin. DFT starts from a learned potential's guess (PET-MAD or PET-OMat) where that lies near the starting structure, and from the starting structure too where the guess goes far. A few collinear magnetic orders are tried wherever a moment survives, and the relaxation keeps the starting symmetry unless such an order lowers it. All this is at 0 K, for perfectly ordered crystals, without zero-point energy, spin–orbit coupling, a Hubbard U or long-range dispersion forces. Here r²SCAN relaxes each crystal first and searches its magnetic orders. B3LYP then relaxes it again on a coarser k-mesh, and its energy is corrected to the usual mesh by the change that r²SCAN shows between the two. In HSE06, where we tested it, that leaves an error of about 2 meV per atom in an insulator, and up to 20 in a metal. Where both functionals give a crystal no moments and a gap of over 0.15 eV, and r²SCAN shows that the coarser mesh displaces its structure, that is corrected in the same way."}, "notes": ["B3LYP began from r²SCAN's result, and ran on a coarser k-mesh. Its energy is corrected to the usual mesh by the change that r²SCAN shows between the two, which in a metal leaves it uncertain by 5 to 20 meV per atom."], "caution": "Some of these results are doubtful; see the notes after them.", "values": {"volume_Å3_per_atom": 29.44, "density_g_per_cm3": 5.77, "formation_energy_eV_per_atom": -0.312, "band_gap_eV": 0.0, "magnetic_order": "antiferromagnetic", "net_spin_moment_μB_per_formula_unit": 0.0, "largest_atomic_spin_moment_μB": 3.22}, "structure": {"cell": {"a": 3.981, "c": 6.437}, "sites": [["Cr", "1a", 0, 0, 0], ["Te", "2d", "1/3", "2/3", 0.2361]], "relaxed_in": "B3LYP", "starting_structure": "a calculated one from the Materials Project", "before_relaxation": {"space_group": "P-3m1", "cell": {"a": 3.863, "c": 6.2}, "sites": [["Cr", "1a", 0, 0, 0], ["Te", "2d", "1/3", "2/3", 0.2479]]}}, "notes_on_the_results": {"notes": ["Relaxed CrTe₂: space group P-3m1, 3 atoms in the primitive cell, 29.44 Å³ per atom, 5.77 g/cm³", "Neighbours: Cr has 6 Te at 2.76 Å [CrTe₆ octahedron]. Te has 3 Cr at 2.76 Å. The shortest Cr–Cr distance is 3.98 Å.", "The strongest bonds, judged by their lengths, form layers, and the shortest contact between those is Te–Te at 4.10 Å.", "Formation energy: −0.312 eV per atom, from antiferromagnetic bcc Cr (space group Im-3m) and trigonal Te (space group P3_121).", "Magnetism: undecided, since B3LYP can't rank its best parallel and opposed orders. The results here are for the one that is antiferromagnetic, with no net moment. Spins are parallel out to 3.98 Å, and opposed in all of the Cr–Cr pairs at 6.44 Å and in none at 6.89 Å. The spins form alternating (001) layers, 6.4 Å apart. The moments within atomic spheres, whose radii are about 0.4 of each atom's shortest bond and so grow with it, are Cr ±3.22, Te ±0.25 μB. r²SCAN searched the magnetic orders from eight collinear starts, and its best with opposed spins was then relaxed in B3LYP, as were parallel spins. In B3LYP it lies 1.9 meV per Cr below them, give or take 60 on these k-meshes, which is too little to rank them. The order that can't be ranked against this one has a net moment. In r²SCAN itself, the best order with opposed spins lies 1.9 meV per Cr above parallel spins.", "r²SCAN had relaxed the crystal to 26.86 Å³ per atom.", "Band gap (B3LYP): none, so it is a metal. The run keeps the crystal's symmetry, so it would miss a gap that needs orbitals or charges to order."]}, "run_times": {"this_calculation": ["r²SCAN single point, 11 runs: from 4 s (3 atoms, 144 k-points, spin-polarised) to 30 s (3 atoms, 2,890 k-points, spin-polarised) on 4 vCPUs, summing to 1.9 min.", "r²SCAN single point, 3 runs (12 atoms, 144 k-points, spin-polarised, light settings): 7 to 10 s each on 16 vCPUs, summing to 25 s.", "r²SCAN relaxation (3 atoms, 576 k-points, spin-polarised, 7 steps): 18 s on 4 vCPUs (AMD EPYC).", "r²SCAN relaxation, 4 runs (spin-polarised): from 6 s (6 atoms, 300 k-points, 7 steps) to 29 s (6 atoms, 1,734 k-points, 6 steps) on 16 vCPUs (AMD EPYC), summing to 73 s.", "r²SCAN+U single point, 19 runs (spin-polarised): from 3 s (3 atoms, 144 k-points) to 18 s (3 atoms, 3,179 k-points) on 4 vCPUs (AMD EPYC), summing to 2.0 min.", "r²SCAN+U single point, 2 runs (12 atoms, 144 k-points, spin-polarised, light settings): 7 to 14 s each on 16 vCPUs (AMD EPYC).", "r²SCAN+U search for the lowest filling of the orbitals, 2 runs (36 k-points, spin-polarised, light settings): 3 s (6 atoms) and 10 s (3 atoms) on 4 vCPUs (AMD EPYC).", "B3LYP single point, 4 runs (spin-polarised): from 60 s (3 atoms, 384 k-points) to 3.6 min (6 atoms, 192 k-points) on 16 vCPUs (AMD EPYC), summing to 8.9 min.", "PBEsol+U single point, 12 runs (36 k-points, spin-polarised): from 3 s (3 atoms) to 9 s (6 atoms) on 4 vCPUs, summing to 54 s.", "PBEsol+U search for the lowest filling of the orbitals, 2 runs (36 k-points, spin-polarised, light settings): 4 s (6 atoms) and 9 s (3 atoms) on 4 vCPUs.", "B3LYP relaxation, 2 runs (spin-polarised, 7 steps): 8.9 min (3 atoms, 384 k-points) and 9.4 min (6 atoms, 192 k-points) on 16 vCPUs (AMD EPYC).", "Together these used 8.2 vCPU-hours."]}}